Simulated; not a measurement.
{"formula": "ErPtSb", "space_group": "F-43m", "property": "surface energy and band edges", "of": {"face": "(3 1 1)", "terminations": ["Pt, with Sb at 0.49 Å beneath it as cut", "Er, with Sb at 0.98 Å beneath it as cut"]}, "method": {"name": "r²SCAN on a slab, with HSE06 for the band edges that are marked so", "program": "our DFT code", "known_error": "In our tests on ten faces, ionisation energies were on average 0.4 eV off in HSE06 and 0.8 in r²SCAN, and up to 1.1 and 1.7 too low (MgO), and seven faces' affinities 0.3 and 0.4 eV off on average, and up to 0.9 and 1.2; the surface energy is untested."}, "notes": ["The band edges given are the crystal's own.", "The surface stress is rough: in our test on one face of a metal, it went from 0.8 to 1.9 N/m with the mesh and the thickness.", "The cut breaks 14.1 Er–Sb (3.26 Å), 8.5 Er–Pt (2.83 Å) and 8.5 Pt–Sb (2.83 Å) bonds per nm², for the two new faces together.", "The slab's two sides differ, so its energy and stress are their means, and any pair of numbers is in the order of the terminations.", "The band edges leave out the 4f levels of Er, which may really lie in the gap and set the ionisation energy or the affinity.", "The slab is bare and stoichiometric. A learned potential (PET-OMat) chose its cut and starting positions, from which r²SCAN relaxed it, with its middle held. A reconstruction may have been missed.", "The remaining notes are on the crystal's structure and ground state.", "Er is calculated as trivalent, with its 4f electrons held in the core, so their moment and levels are left out. Its PAW file is pslibrary's, regenerated with an added f projector that was set by agreement with VASP.", "The ground state's band edges weren't searched for again with spin–orbit coupling, so its gap with that may be too wide. The ground state's two gaps alone don't show whether spin–orbit coupling has inverted the bands.", "With spin–orbit coupling a gap in r²SCAN is usually too narrow, unless the bands are inverted, so it needn't be nearer the real one than the gap without.", "The ground state's values with spin–orbit coupling are our DFT code's without it, plus the changes that VASP finds in r²SCAN, since our DFT code can't add it with our PAW files that hold 4f electrons in the core."], "caution": "Some of these results are doubtful; see the notes after them.", "values": {"mean_surface_energy_J_per_m2": 1.52, "ionisation_energy_eV": [4.46, 2.86], "electron_affinity_eV": [4.12, 2.52], "ionisation_energy_hse06_eV": [4.45, 2.98], "electron_affinity_hse06_eV": [3.78, 2.31], "work_function_eV": [4.54, 2.94], "mean_tensile_surface_stress_averaged_over_directions_N_per_m": 0.5, "outer_atoms_move_out_from_slab_middle_A": [{"Pt": -0.35}, {"Er": -0.31}]}, "structure": {"cell": {"a": 6.53}, "sites": [["Er", "4a", 0, 0, 0], ["Pt", "4c", 0.25, 0.25, 0.25], ["Sb", "4b", 0.5, 0.5, 0.5]], "relaxed_in": "r²SCAN", "starting_structure": "a calculated one from the Materials Project", "slab": {"atoms": 33, "thickness_A": 21.7, "surface_cell": {"a": 4.62, "b": 8.0, "gamma": 106.8}}}, "ground_state": {"method": "r²SCAN", "program": "our DFT code", "energy_above_hull_meV_per_atom": 0, "magnetic_order_without_4f_moments": "none"}, "notes_on_the_results": {"notes": ["The slab has no gap, because its faces have states of their own or charge passes between them. Moments or a larger reconstruction could open a gap and lower the energy.", "HSE06 was run on a mesh that is coarse for a slab with no gap, so its band edges are less sure.", "The values leave out spin–orbit coupling, which takes the crystal's gap from 0.34 to 0.11 eV, and can move both band edges. If it inverts the bands, the real face may have states that cross the gap.", "Another cut of this face gives 1.46 J/m², as the mean of its two sides.", "The remaining notes are on the crystal's structure and ground state.", "Without spin–orbit coupling, a narrow gap in r²SCAN of a compound of Sb, Te, Hg or Tl can be too wide as well as too narrow."]}, "run_times": {"this_property": ["The learned potential PET-OMat, first guess at the structure, which DFT may not use (3 atoms): 10 s on 4 vCPUs (AMD EPYC).", "The learned potential PET-OMat, screening and relaxations of candidate slabs, 4 runs (at most 128 atoms): from 21 s (1 face) to 1.8 min (8 faces) on 16 vCPUs (AMD EPYC), summing to 3.2 min.", "Our DFT code, r²SCAN relaxation in a fixed cell, 14 runs (cell with vacuum): from 16 s (15 atoms, 25 k-points, 5 steps) to 4.6 min (66 atoms, 20 k-points, 6 steps) on 16 vCPUs (AMD EPYC), summing to 17 min.", "Our DFT code, r²SCAN single point, 17 runs: from 22 s (18 atoms, 144 k-points, cell with vacuum) to 6.6 min (66 atoms, 42 k-points, cell with vacuum) on 16 vCPUs (AMD EPYC), summing to 31 min.", "Our DFT code, r²SCAN single point, 16 runs: from 10 s (3 atoms, 441 k-points) to 98 s (21 atoms, 49 k-points, cell with vacuum) on 4 vCPUs (AMD EPYC), summing to 14 min.", "Our DFT code, r²SCAN single point with band energies, 4 runs (cell with vacuum): from 31 s (21 atoms, 49 k-points, bands at 28 k-points) to 6.4 min (66 atoms, 42 k-points, bands at 17 k-points) on 16 vCPUs (AMD EPYC), summing to 10 min.", "Our DFT code, r²SCAN single point with band energies, 2 runs (3 atoms, bands at 1 k-point): 5 s (7×7×7 k-mesh) and 6 s (6×6×6 k-mesh) on 4 vCPUs (AMD EPYC).", "Our DFT code, HSE06 single point, 5 runs: from 8 s (3 atoms, 6×6×6 k-mesh) to 91 min (30 atoms, 16 k-points, cell with vacuum) on 16 vCPUs (AMD EPYC), summing to 2.6 h.", "Our DFT code, HSE06 single point (48 atoms, 9 k-points, cell with vacuum): 56 min on 32 vCPUs (AMD EPYC).", "Together these used 89 vCPU-hours.", "These runs were for 6 cuts of its faces together."]}}